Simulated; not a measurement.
{"formula": "Y2Ir2Ga", "space_group": "C2/c", "property": "optical response and colour of a metal", "method": {"name": "r²SCAN", "program": "dft", "known_error": "In our tests on 21 metals, its reflectance near 633 nm missed the measured one by 4 percentage points in the median, but by 19 to 28 in copper, TiN and AuAl₂, and in an earlier test by 38 in VN."}, "notes": ["The spectrum is that of independent particles, without local fields or spin–orbit coupling. The free electrons' damping isn't calculated, but taken as 0.1 eV. The transitions between bands are smeared by 0.1 eV, and their lifetimes, which would smooth peaks and dips, are left out.", "A reflectance is a flat surface's at normal incidence, and the colour is that of its mirror reflection in daylight. They and ε are means over polarisations. The film is free-standing and has that mean ε, and the sunlight is AM1.5G. The sphere is far smaller than the wavelength, and a value for a range is a mean over photon energy. The dip is the lowest clear local minimum from 390 to 750 nm, and its place is only rough.", "The lowest plasmon is taken as the first energy at which ε₁ rises through zero with an ε₂ under 2, or under 5 if that zero is sharp. The strongest peak of energy loss can lie far higher. Over 8 eV ε₁ often grazes zero, so the plasmon can be many eV wide, and another zero could have counted. Its energy hasn't been tested against measurement."], "values": {"unscreened_plasma_energy_of_free_electrons_eV": 2.38, "least_unscreened_plasma_energy_over_polarisations_eV": 1.68, "polarisation_of_plasmon_and_onset": "in the direction in which the crystal conducts best", "lowest_plasmon_eV": 14.02, "interband_onset_eV": null, "reflectance_percent": {"450 nm": 45, "550 nm": 46, "633 nm": 50, "650 nm": 50}, "permittivity_at_633_nm": {"ε1": 1.6, "ε2": 17}, "dip_in_reflectance": {"wavelength_nm": 410, "reflectance_percent": 45}, "interband_ε2": {"0.5 eV": 60, "0.75 eV": 40, "1 eV": 33, "1.25 eV": 27, "1.5 eV": 23, "2 eV": 17, "3 eV": 14, "5 eV": 7.2}, "colour_CIELAB": {"L*": 74, "a*": 1, "b*": 1, "C*": 2}, "sunlight_absorbed_by_an_opaque_piece_percent": 47, "daylight_through_a_10_nm_film_percent": 28, "width_of_hyperbolic_range_eV": 0.0, "absorption_of_a_small_sphere_in_water_um2_per_um3": {"400 to 700 nm": 15, "700 to 1350 nm": 5.5}, "mean_interband_ε2_from_800_to_2500_nm": 35}, "structure": {"cell": {"a": 10.004, "b": 5.429, "c": 7.692, "beta": 104.06}, "sites": [["Y", "8f", 0.1452, 0.151, 0.1478], ["Ir", "8f", 0.1353, 0.3541, 0.5084], ["Ga", "4e", 0, 0.6305, 0.25]], "relaxed_in": "r²SCAN", "starting_structure": "a calculated one from the Alexandria database"}, "ground_state": {"method": "r²SCAN", "program": "dft", "energy_above_hull_meV_per_atom": 0, "magnetic_order": "none"}, "notes_on_the_results": {"notes": ["The free electrons' plasma energy is 2.38 eV (3.0 at 3° from c, 2.3 along b and 1.7 nearly perpendicular to the bc plane). The plasmon is given for light polarised in the direction in which the crystal conducts best. That polarisation's ε₁ first rises through zero at 0.80 eV, but with an ε₂ of 37 that is too damped to count as a plasmon. The lowest zero that is sharp, or has little loss, is the plasmon at 14.02 eV.", "For light polarised in the direction in which the crystal conducts best, the ε₂ of the transitions between bands is already over 1 at 0.3 eV, the lowest energy that is looked at, so no onset is given. A clear window, in which it stays under 1 just above the plasmon, is looked for only where the plasmon lies under 5 eV.", "At 633 nm, depending on the polarisation, the reflectance runs from 46 to 53%, a contrast of 6 points by the unrounded values.", "The absorption of a small sphere of it in water has no strong, clear peak between 0.5 and 5 eV, but rises to 62 μm² per μm³ by 5 eV. The sphere's plasmon needs ε₁ near −3.5 and a small ε₂.", "From 2.29 eV to 3.74 eV, ε₁ is negative for one polarisation and positive for another, and that is the widest of several such stretches. But to count as hyperbolic it has to be larger in size than ε₂ in both, and no such range is 0.05 eV wide. Within that stretch it comes nearest at 2.60 eV, where ε is −3.2 + 15i at 11° from c and 6.6 + 13i along b."]}, "run_times": {"this_property": ["r²SCAN single point with independent-particle optics (10 atoms, 300 k-points, 150-point k-mesh for the optics, 169 bands, k·p interpolation between the k-points): 40 s on 16 vCPUs (AMD EPYC)."]}}